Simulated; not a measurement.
{"formula": "LiAg2Sn", "space_group": "Fm-3m", "property": "Mössbauer parameters", "of": {"nucleus": "119Sn"}, "method": {"name": "r²SCAN", "program": "dft", "known_error": "In our tests its isomer shifts missed 27 measured ones by 0.12 mm/s on average, and its splittings were typically a quarter off, and too large for tin(II)."}, "notes": ["The parameters are for atoms at rest. Velocities are for the γ ray of 23.87 keV.", "The isomer shift is against CaSnO₃ or SnO₂, from the density at the nucleus by a straight line that is fitted to the measured shifts of 27 sites. How well it ranks similar crystals hasn't been tested.", "The values leave out spin–orbit coupling."], "caution": "The crystal's structure or ground state is in some doubt; see the notes after the results.", "structure": {"cell": {"a": 6.619}, "sites": [["Li", "4a", 0, 0, 0], ["Ag", "8c", 0.25, 0.25, 0.25], ["Sn", "4b", 0.5, 0.5, 0.5]], "relaxed_in": "r²SCAN", "starting_structure": "a measured one from the Crystallography Open Database"}, "values": {"sites": {"Sn": {"isomer_shift_mm_per_s": 1.83, "quadrupole_splitting_mm_per_s": 0}}}, "ground_state": {"method": "r²SCAN", "program": "dft", "energy_above_hull_meV_per_atom": 10, "magnetic_order": "none"}, "notes_on_the_results": {"notes": ["By Löwdin's projections, Sn's valence shell holds 1.58 s and 3.58 p electrons. These counts move charge from anions to cations, so they compare only between sites with like neighbours, and to about 0.03 electron. In a few test crystals an s electron was worth about +3.6 mm/s of shift, and a p electron −0.4.", "The remaining notes are on the crystal's structure and ground state.", "Learned potentials relaxed some other structures of this formula and put them higher, and DFT didn't calculate them, so one may still be lower."]}, "run_times": {"this_property": ["r²SCAN single point with electric field gradients, 2 runs (4 atoms): 12 s (5,488 k-points) and 24 s (24×24×24 k-mesh) on 4 vCPUs (AMD EPYC).", "r²SCAN single point (4 atoms, 14×14×14 k-mesh): 8 s on 4 vCPUs (AMD EPYC).", "Together these used 2.9 vCPU-minutes."]}}